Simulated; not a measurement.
{"formula": "Sc2HfTe4", "space_group": "C2/m", "property": "optical response and colour of a metal", "method": {"name": "r²SCAN+rVV10", "program": "dft", "known_error": "In our tests on 21 metals, its reflectance near 633 nm missed the measured one by 4 percentage points in the median, but by 19 to 28 in copper, TiN and AuAl₂, and in an earlier test by 38 in VN."}, "notes": ["The spectrum is that of independent particles, without local fields or spin–orbit coupling. The free electrons' damping isn't calculated, but taken as 0.1 eV. The transitions between bands are smeared by 0.1 eV, and their lifetimes, which would smooth peaks and dips, are left out.", "A reflectance is a flat surface's at normal incidence, and the colour is that of its mirror reflection in daylight. They and ε are means over polarisations. The film is free-standing and has that mean ε, and the sunlight is AM1.5G. The sphere is far smaller than the wavelength, and a value for a range is a mean over photon energy.", "The lowest plasmon is taken as the first energy at which ε₁ rises through zero with an ε₂ under 2, or under 5 if that zero is sharp. The strongest peak of energy loss can lie far higher. Over 8 eV ε₁ often grazes zero, so the plasmon can be many eV wide, and another zero could have counted. Its energy hasn't been tested against measurement."], "values": {"unscreened_plasma_energy_of_free_electrons_eV": 1.52, "least_unscreened_plasma_energy_over_polarisations_eV": 1.44, "polarisation_of_plasmon_and_onset": "none, as they are those of the mean ε", "lowest_plasmon_eV": 16.96, "interband_onset_eV": null, "reflectance_percent": {"450 nm": 35, "550 nm": 32, "633 nm": 30, "650 nm": 30}, "permittivity_at_633_nm": {"ε1": 7.4, "ε2": 6.6}, "interband_ε2": {"0.5 eV": 33, "0.75 eV": 25, "1 eV": 17, "1.25 eV": 10, "1.5 eV": 6.8, "2 eV": 6.6, "3 eV": 9.6, "5 eV": 8.1}, "colour_CIELAB": {"L*": 63, "a*": -1, "b*": -4, "C*": 4}, "sunlight_absorbed_by_an_opaque_piece_percent": 63, "daylight_through_a_10_nm_film_percent": 47, "width_of_hyperbolic_range_eV": 0.0, "absorption_of_a_small_sphere_in_water_um2_per_um3": {"400 to 700 nm": 11, "700 to 1350 nm": 8.5}, "mean_interband_ε2_from_800_to_2500_nm": 18}, "structure": {"cell": {"a": 14.907, "b": 4.108, "c": 7.251, "beta": 118.76}, "sites": [["Sc", "4i", 0.2484, 0, 0.2252], ["Hf", "2a", 0, 0, 0], ["Te", "4i", 0.1154, 0, 0.7773], ["Te", "4i", 0.3747, 0, 0.7019]], "relaxed_in": "r²SCAN+rVV10", "starting_structure": "a calculated one from the Alexandria database"}, "ground_state": {"method": "r²SCAN+rVV10", "program": "dft", "energy_above_hull_meV_per_atom": 24, "magnetic_order": "none"}, "notes_on_the_results": {"notes": ["The free electrons' plasma energy is 1.52 eV (1.6 perpendicular to the bc plane, 1.5 along b and 1.4 along c). The mean ε₁ first rises through zero at 0.22 eV, but with an ε₂ of 20 that is too damped to count as a plasmon. The lowest zero that is sharp, or has little loss, is the plasmon at 16.96 eV.", "Up to 8 eV, the mean ε₂ of the transitions between bands has local peaks of 32 at 0.6 eV and 10 at 3.5 eV. It is already over 1 at 0.3 eV, the lowest energy that is looked at, so no onset is given. A clear window, in which it stays under 1 just above the plasmon, is looked for only where the plasmon lies under 5 eV.", "At 633 nm, depending on the polarisation, the reflectance runs from 27 to 31%, a contrast of 4 points.", "Between 0.5 and 5 eV, a small sphere of it in water absorbs with its most prominent peak at 1.43 eV, where its cross-section for each volume is 12 μm² per μm³ and ε is −0.54 + 7.4i for the polarisation that absorbs most. By 5 eV that cross-section has risen further, to 42. The sphere's plasmon needs ε₁ near −3.5 and a small ε₂.", "From 5.37 eV to 6.33 eV, ε₁ is negative for one polarisation and positive for another, and that is the widest of several such stretches. But to count as hyperbolic it has to be larger in size than ε₂ in both, and no such range is 0.05 eV wide. Within that stretch it comes nearest at 5.56 eV, where ε is −1.3 + 7.3i at 14° from a and 2.7 + 8.1i at 15° from c."]}, "run_times": {"this_property": ["r²SCAN+rVV10 single point with independent-particle optics (7 atoms, 324 k-points, 162-point k-mesh for the optics, 126 bands, k·p interpolation between the k-points): 33 s on 16 vCPUs (AMD EPYC)."]}}